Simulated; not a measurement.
{"formula": "La11Co5In", "space_group": "C2/m", "property": "Bader charges", "method": {"name": "r²SCAN, with Bader's analysis of the density", "program": "our DFT code", "known_error": "In our tests on over 100 crystals, our DFT code's and VASP's mean charges of an element differed by 0.01 e in the median, and by about 0.3 e at most, in perchlorates, where our DFT code's match a calculation with all the electrons."}, "notes": ["Sites are numbered by element in the order of the structure's list, and are given only where an element's atoms differ by 0.05 e or more.", "A Bader charge is not an oxidation state: in a salt it's usually smaller, and in an alloy it also counts how the atoms share the space.", "Our own script averages the atoms' charges, and gives any maximum of the density on a bond between two like atoms of a non-metal or metalloid to those atoms.", "Electrons between the atoms, as in an electride, count as an atom's unless the density has a maximum there.", "The remaining notes are on the crystal's structure and ground state.", "r²SCAN puts the magnetic metals Cr, Fe and Co too low in energy beside many of their compounds, so one that has been made can seem unstable, most of all where that element is among its competing phases."], "caution": "The crystal's structure or ground state is in some doubt; see the notes after the results.", "structure": {"cell": {"a": 11.201, "b": 13.736, "c": 6.955, "beta": 114.23}, "sites": [["La", "2a", 0, 0, 0], ["La", "4i", 0.3482, 0, 0.1302], ["La", "8j", 0.0873, 0.2313, 0.8114], ["La", "8j", 0.2119, 0.3774, 0.4462], ["Co", "2d", 0, 0.5, 0.5], ["Co", "8j", 0.176, 0.1794, 0.1865], ["In", "2c", 0, 0, 0.5]], "relaxed_in": "r²SCAN", "starting_structure": "a calculated one from the Alexandria database"}, "values": {"mean_charges_e": {"La": 0.87, "Co": -1.57, "In": -1.68}, "charges_of_unlike_sites_e": {"La1": 1.16, "La2": 0.76, "La3": 0.9, "La4": 0.81, "Co1": -1.71, "Co2": -1.54}, "mean_basin_volumes_Å3": {"La": 28.7, "Co": 25.4, "In": 44.9}}, "ground_state": {"method": "r²SCAN", "program": "our DFT code", "energy_above_hull_meV_per_atom": 90, "magnetic_order": "ferromagnetic", "kind_of_order_is_decided_in_this_method": false}, "notes_on_the_results": {"notes": ["The remaining notes are on the crystal's structure and ground state.", "The magnetic order is undecided, since no order with opposed spins was tried. DFT often gives a metal weak moments that the real one lacks, so this one's may not be real."]}, "run_times": {"this_property": ["Our DFT code, r²SCAN single point with Bader charges (17 atoms, 175 k-points, spin-polarised): 6.8 min on 16 vCPUs (Intel Xeon)."]}}